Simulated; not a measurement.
{"formula": "ZnFeSnO4", "space_group": "P4_122", "property": "magnetic ordering temperature, exchange couplings and magnons", "method": {"name": "r²SCAN+U (U = 2.5 eV on Fe) fit to collinear orders' energies, with a classical Monte Carlo", "program": "The DFT code and UppASD 6.0.2", "known_error": "On oxides and fluorides with a U it was mostly too low, and came within a quarter of the measured ordering temperature for 7 of 9 in our first test but only 1 of 11 in a second, where it gave 0.1 to 2 times the measured one, and it was far too high for a ferromagnetic iodide."}, "notes": ["These values belong to the calculated collinear order, which may well not be the real one, and another order would have others.", "The couplings are from the energies of collinear orders, with the relaxed crystal held. 14 runs were made, in cells of up to 56 atoms. The k-meshes have 32 to 64 points.", "The model leaves out anisotropy, which can hold a collinear order against a small gain.", "The Curie–Weiss temperature is much rougher than an ordering temperature, and can have the wrong sign where couplings compete.", "A coupling's neighbours are the number of such pairs that an atom of its first site has, on average.", "With the same couplings, quantum spins S would have mean-field and Curie–Weiss temperatures (S + 1)/S times as large as these classical ones.", "With a U the couplings and magnons may still be too strong. Classical spins order too low, which can hide that in the temperature.", "The values leave out spin–orbit coupling.", "The remaining notes are on the crystal's structure and ground state.", "In our tests on oxides, the gap in r²SCAN with a U missed measured ones by 0.5 eV on average, and was about as often too wide as too narrow.", "r²SCAN+U can choose the wrong magnetic order, or give one to a crystal that really has none."], "caution": "Some of these results are doubtful; see the notes after them.", "values": {"neel_temperature_K": null, "mean_field_temperature_K": null, "curie_weiss_temperature_K": -33, "model_keeps_the_order": false, "magnon_bandwidth_meV": null, "mean_spins_with_what_they_induce_μB": {"Fe": 4.0}, "chief_couplings": [{"pair": "Fe–Fe", "distance_Å": 3.71, "neighbours": 2, "spins": "opposed", "J_meV": -1.68}, {"pair": "Fe–Fe", "distance_Å": 3.85, "neighbours": 2, "spins": "opposed", "J_meV": -1.22}, {"pair": "Fe–Fe", "distance_Å": 6.07, "neighbours": 2, "spins": "parallel", "J_meV": -0.17}, {"pair": "Fe–Fe", "distance_Å": 6.15, "neighbours": 4, "spins": "parallel", "J_meV": -0.21}, {"pair": "Fe–Fe", "distance_Å": 6.22, "neighbours": 4, "spins": "parallel", "J_meV": -0.17}, {"pair": "Fe–Fe", "distance_Å": 6.23, "neighbours": 2, "spins": "parallel", "J_meV": -0.39}]}, "structure": {"cell": {"a": 6.215, "c": 8.613}, "sites": [["Zn", "4a", 0, 0.2319, 0], ["Fe", "4c", 0.2435, 0.2435, 0.375], ["Sn", "4b", 0.5, 0.2404, 0], ["O", "8d", 0.0189, 0.2572, 0.7565], ["O", "8d", 0.2579, 0.476, 0.9905]], "relaxed_in": "r²SCAN+U (U = 2.5 eV on Fe)", "starting_structure": "a calculated one from the Open Quantum Materials Database"}, "ground_state": {"method": "r²SCAN+U", "program": "dft", "energy_above_hull_meV_per_atom": 19, "magnetic_order": "antiferromagnetic"}, "notes_on_the_results": {"notes": ["They are fitted to E = −Σ J e·e over pairs of unit vectors, so a positive J favours parallel spins. There are 7 couplings, out to 7.1 Å, which take in those of longer bonds. Of the couplings, 1 is too small to tell from none, and taken as none. The fit misses the energies by 0.02 meV per spin, where those energies span 6.1 meV per spin. One of the orders lies 0.32 meV per spin below the calculated order.", "All of one atom's couplings add up to: Fe +3.18 meV. In such a sum each counts as positive where it favours this order. In the model, parallel spins lie 5.8 meV per spin above this order, with the structure held.", "Cooled in UppASD, the model ends in another collinear order, 0.31 meV per spin below this order. That gain is 16.4% of the cooled state's energy. In that state the Fe–Fe pairs at 3.85 Å that are opposed in this order have a mean cosine of 0.00, and the Fe–Fe pairs at 6.23 Å that are parallel in this order have a mean cosine of −1.00.", "In a classical Monte Carlo (UppASD) the cooled state orders at 5.2 K, against 15 K in mean field. Since that state isn't the collinear order that was calculated, neither of its temperatures is given as a value.", "The remaining notes are on the crystal's structure and ground state.", "The lowest calculated mixture of competing phases rests on the fitted energy of Fe, with which that metal's compounds are usually off by 0.1 eV for each of its atoms, and seldom by over 0.3. Alloys and other metal-rich compounds of Fe are left out in r²SCAN+U, and one of them might lower the mixture."]}, "run_times": {"this_property": ["r²SCAN+U single point, 13 runs (spin-polarised): from 20 s (28 atoms, 64 k-points) to 2.0 min (56 atoms, 36 k-points) on 16 vCPUs, summing to 12 min.", "r²SCAN+U single point (28 atoms, 64 k-points, spin-polarised): 1.9 min on 4 vCPUs (Intel Xeon).", "UppASD, classical Heisenberg Monte Carlo temperature scan with the model's ground state (4 spins and 32 couplings per cell, supercells of some thousands of spins): 40 s on 16 vCPUs (AMD EPYC).", "Together these used 3.5 vCPU-hours."]}}